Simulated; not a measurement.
{"formula": "Zr5Te4", "space_group": "I4/m", "property": "shifts of the vibrations at Γ with pressure", "method": {"name": "harmonic modes at Γ, from force constants by perturbation theory in r²SCAN, in cells with 2% less and more volume, with the shape and atoms relaxed", "program": "The DFT code, with our own scripts for the modes and their slopes", "known_error": "In our only test on a metal, Sb, the slope was nearly twice the measured one, while in 14 insulators without moments, half of 62 measured slopes, all under 10 cm⁻¹ per GPa, were met within 0.4."}, "notes": ["A Grüneisen parameter is −d ln ν/d ln V, and a slope is that times the frequency over the bulk modulus, both at zero pressure and 0 K.", "In our tests, two codes' Grüneisen parameters differed by up to 0.15 for lines above 170 cm⁻¹, and mostly by up to 0.4 for those from 90 to 150, and none under 90 was compared. For a line near 90 cm⁻¹ that pressure softens fast, they were −5.9 and −4.4.", "The k-points can move a metal's low modes far: in our tests a denser mesh raised one by half in one metal, and made a large imaginary one real in another.", "The values leave out spin–orbit coupling."], "caution": "Some of these results are doubtful; see the notes after them.", "values": {"highest_mode_slope_cm-1_per_GPa": 2.7, "highest_mode_gruneisen_parameter": 0.95, "least_gruneisen_parameter_of_modes_from_50_cm-1": 0.5, "modes": [{"frequency_cm-1": 74, "symmetry": "Bg", "allowed_in": "Raman", "gruneisen_parameter": 0.5, "slope_cm-1_per_GPa": 0.5, "kinetic_energy_and_motion": "Te 74%, Zr 26%"}, {"frequency_cm-1": 78, "symmetry": "Ag", "allowed_in": "Raman", "gruneisen_parameter": 2.7, "slope_cm-1_per_GPa": 2.9, "kinetic_energy_and_motion": "Te 61%, Zr 39%"}, {"frequency_cm-1": 95, "symmetry": "Eg", "allowed_in": "Raman", "gruneisen_parameter": 1.3, "slope_cm-1_per_GPa": 1.7, "kinetic_energy_and_motion": "Te 75%, Zr 25%"}, {"frequency_cm-1": 112, "symmetry": "Eu", "allowed_in": "infrared", "gruneisen_parameter": 1.3, "slope_cm-1_per_GPa": 2.0, "kinetic_energy_and_motion": "Te 64%, Zr 36%"}, {"frequency_cm-1": 121, "symmetry": "Bg", "allowed_in": "Raman", "gruneisen_parameter": 3.4, "slope_cm-1_per_GPa": 5.7, "kinetic_energy_and_motion": "Zr 85%, Te 15%"}, {"frequency_cm-1": 122, "symmetry": "Bu", "allowed_in": "neither Raman nor infrared", "gruneisen_parameter": 1.4, "slope_cm-1_per_GPa": 2.4, "kinetic_energy_and_motion": "Te 97%"}, {"frequency_cm-1": 122, "symmetry": "Ag", "allowed_in": "Raman", "gruneisen_parameter": 0.9, "slope_cm-1_per_GPa": 1.6, "kinetic_energy_and_motion": "Te 91%"}, {"frequency_cm-1": 134, "symmetry": "Au", "allowed_in": "infrared", "gruneisen_parameter": 1.5, "slope_cm-1_per_GPa": 2.7, "kinetic_energy_and_motion": "Zr 79%, Te 21%"}, {"frequency_cm-1": 149, "symmetry": "Bg", "allowed_in": "Raman", "gruneisen_parameter": 1.8, "slope_cm-1_per_GPa": 3.6, "kinetic_energy_and_motion": "Te 83%, Zr 17%"}, {"frequency_cm-1": 153, "symmetry": "Eu", "allowed_in": "infrared", "gruneisen_parameter": 1.4, "slope_cm-1_per_GPa": 3.0, "kinetic_energy_and_motion": "Zr 64%, Te 36%"}, {"frequency_cm-1": 173, "symmetry": "Bu", "allowed_in": "neither Raman nor infrared", "gruneisen_parameter": 1.02, "slope_cm-1_per_GPa": 2.5, "kinetic_energy_and_motion": "Zr 97%"}, {"frequency_cm-1": 173, "symmetry": "Ag", "allowed_in": "Raman", "gruneisen_parameter": 2.15, "slope_cm-1_per_GPa": 5.2, "kinetic_energy_and_motion": "Zr 76%, Te 24%"}, {"frequency_cm-1": 177, "symmetry": "Eg", "allowed_in": "Raman", "gruneisen_parameter": 1.34, "slope_cm-1_per_GPa": 3.3, "kinetic_energy_and_motion": "Zr 75%, Te 25%; stretches Zr–Te"}, {"frequency_cm-1": 192, "symmetry": "Bg", "allowed_in": "Raman", "gruneisen_parameter": 1.74, "slope_cm-1_per_GPa": 4.6, "kinetic_energy_and_motion": "Zr 73%, Te 27%; stretches Zr–Te"}, {"frequency_cm-1": 197, "symmetry": "Ag", "allowed_in": "Raman", "gruneisen_parameter": 1.28, "slope_cm-1_per_GPa": 3.5, "kinetic_energy_and_motion": "Zr 76%, Te 24%; stretches Zr–Te"}, {"frequency_cm-1": 199, "symmetry": "Au", "allowed_in": "infrared", "gruneisen_parameter": 0.97, "slope_cm-1_per_GPa": 2.7, "kinetic_energy_and_motion": "Zr 74%, Te 26%; stretches Zr–Te"}, {"frequency_cm-1": 204, "symmetry": "Eu", "allowed_in": "infrared", "gruneisen_parameter": 1.2, "slope_cm-1_per_GPa": 3.4, "kinetic_energy_and_motion": "Zr 71%, Te 29%; stretches Zr–Te"}, {"frequency_cm-1": 208, "symmetry": "Eu", "allowed_in": "infrared", "gruneisen_parameter": 0.95, "slope_cm-1_per_GPa": 2.7, "kinetic_energy_and_motion": "Zr 82%, Te 18%; stretches Zr–Te"}], "bulk_modulus_GPa": 72, "percent_change_of_axes_for_1_percent_of_volume": {"a": 0.34, "c": 0.33}}, "structure": {"cell": {"a": 10.862, "c": 3.882}, "sites": [["Zr", "2a", 0, 0, 0], ["Zr", "8h", 0.3091, 0.3691, 0], ["Te", "8h", 0.0529, 0.2794, 0]], "relaxed_in": "r²SCAN", "starting_structure": "a measured one from the Crystallography Open Database"}, "ground_state": {"method": "r²SCAN", "program": "dft", "energy_above_hull_meV_per_atom": 0, "magnetic_order": "none"}, "notes_on_the_results": {"notes": ["If it's really a metal, free electrons largely hide the infrared lines.", "A separate calculation of its harmonic spectrum, by frozen waves, found no imaginary mode at its own wavevectors."]}, "run_times": {"this_property": ["r²SCAN relaxation in a fixed cell, 7 runs (9 atoms, 375 k-points): from 9 s (3 steps) to 18 s (5 steps) on 16 vCPUs (AMD EPYC), summing to 98 s.", "r²SCAN DFPT Γ-point phonons with their ground state, 3 runs (9 atoms, 375 k-points): 27 to 35 min each on 16 vCPUs (AMD EPYC), summing to 92 min.", "Together these used 25 vCPU-hours."]}}